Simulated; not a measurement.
{"formula": "Ba2BiTaO6", "space_group": "C2/m", "property": "point defect", "of": {"defect": "La on Ba's site"}, "method": {"name": "r²SCAN supercell at one k-point, searched from several starting structures in PBEsol, relaxed in VASP, given its energies by single points in our DFT code, corrected for its size, and set against HSE06's band edges", "program": "VASP 6.6.1 for the supercells' structures, with our DFT code for their energies, our DFT code for the band edges and the permittivity, and pydefect 0.10.1 for the correction", "known_error": "Twenty donors' levels were 0.15 eV from measured ones on average, but the seven deeper than 0.1 eV were 0.4 off and the worst 1.4; formation energies were 0.5 eV off for Schottky and Frenkel pairs, nearly all in halides, and a like calculation of neutral oxygen vacancies was 0.8 eV off. All those tests but the oxygen vacancies' had VASP's energies for the supercells, and not our DFT code's. The cells weren't relaxed again in our DFT code, which would usually change the energies only slightly."}, "notes": ["Charges from +1 to −1 were calculated, in a supercell of 60 atoms whose images lie 10.5 Å apart. There, at one mean-value k-point, away from Γ, VASP relaxed twelve defect structures with PBEsol, and then, with r²SCAN, the best at each charge that the defect held. A relaxation stops, often at its first step in the second functional, once it is predicted to gain under 4 meV more in the first or 8 meV in the second, and that gain is counted. One that runs out of steps may have up to 50 meV left. The size correction (after Kumagai and Oba) uses a static permittivity of 86 to 122 by axis.", "Only the nearest neighbours are listed, so longer bonds may be left out. In such a compound of Bi and Ta, HSE06's gap may be too wide as well as too narrow, and the levels' depths err with it. The edges' error also passes into the formation energies of charged states, and of those with a shallow or localised carrier.", "The remaining notes are on the crystal's structure and ground state.", "With spin–orbit coupling a gap in r²SCAN is usually too narrow, so it needn't be nearer the real one than the gap without."], "caution": "Some of these results are doubtful; see the notes after them.", "values": {"host_band_gap_eV": 3.53, "stable_charges": null, "transition_levels": [{"charges": "+1/0", "above_valence_band_eV": null, "below_conduction_band_eV": null}, {"charges": "0/-1", "above_valence_band_eV": null, "below_conduction_band_eV": null}], "formation_energy_with_fermi_level_at_valence_band_top_eV": {"+1": -0.61, "0": null, "-1": 5.34}, "formation_energy_with_fermi_level_in_mid_gap_eV": 1.16, "growth_for_these_energies": {"favours_the_defect": "most", "chemical_potentials_from_elements_at_0_K_eV": {"La": -5.96, "Ba": -3.73}, "in_equilibrium_with": ["the phases into which the crystal would decompose, in its place", "elemental Bi", "solid Ba₂Bi₂O₅ from the Materials Project", "solid BaBi₂O₄ (structure by analogy)", "solid Ba₅Ta₄O₁₅ from the Materials Project", "solid Ba₂LaTaO₆ from the Materials Project"]}, "unpaired_electrons": {"+1": 0, "0": 1, "-1": 0}}, "structure": {"cell": {"a": 10.462, "b": 6.046, "c": 6.11, "beta": 125.29}, "sites": [["Ba", "4i", 0.2488, 0, 0.7442], ["Bi", "2a", 0, 0, 0], ["Ta", "2d", 0, 0.5, 0.5], ["O", "4i", 0.2712, 0, 0.2073], ["O", "8j", 0.0347, 0.2678, 0.3073]], "relaxed_in": "r²SCAN", "starting_structure": "a calculated one from the Materials Project"}, "ground_state": {"method": "r²SCAN", "program": "our DFT code", "energy_above_hull_meV_per_atom": 10, "magnetic_order": "none"}, "notes_on_the_results": {"notes": ["The perfect crystal gains by a distortion that a defect or a carrier set off in another calculation, so it is probably unstable at 0 K, and these numbers are for the undistorted form.", "Aligned by the mean electrostatic potential, HSE06's valence-band top lies 0.50 eV below r²SCAN's, and its conduction-band bottom 0.20 eV above r²SCAN's, whose gap is 2.84 eV with the supercell's settings. These values leave out spin–orbit coupling, which narrows the ground state's gap by 0.59 eV. Unless it is said below, a deep level stays put while those edges move, so its depth changes by that edge's shift.", "The formation energies and levels are from single points in our DFT code with r²SCAN, at the same k-point, on the structures that VASP relaxed: the perfect cell's and the defect's at charges of +1, 0 and −1, and also as the trapped electron distorts it. The elements' energies are our DFT code's too, as the chemical potentials are. The structures, the spins, the orbitals that decide which states count and the relaxation that follows a capture are VASP's. So are r²SCAN's own gap and band edges above.", "The charges' crossing (+1/−1) lies 2.98 eV above the valence-band top.", "At a charge of +1, it has 9 O at 2.46 to 3.42 Å, where Ba had 9 O at 2.70 to 3.23 Å (of which 1 O is now 3.42 Å away). At a charge of −1, it has 8 O at 2.34 to 3.35 Å, where Ba had 9 O at 2.70 to 3.23 Å (of which 2 O are now 3.73 to 3.85 Å away), and lies 0.3 Å off the site, and one O atom has moved 1.0 Å towards the defect's site. At a charge of 0 the defect has the localised electron. 50% of its orbital is on one Bi, with 8% on one La nearby. The Bi's 6 bonds to O, of 2.29 to 2.39 Å, change by between −0.01 and +0.37 Å. The Bi moves 0.54 Å relative to those neighbours.", "These energies put the crystal 10 meV per atom above its competing phases of other formulas, which is within the functional's error, so it is taken as level with them, which narrows the chemical potentials' range or fixes them.", "The following capture's numbers are only for information, and aren't settled, since the energy of one of its two charges isn't. At a charge of 0 the defect can capture a hole from the valence-band top, which frees 2.78 eV. The atoms then move, and give 1.48 eV to phonons, so the emission peaks at 1.30 eV. Of that relaxation, 0.33 eV is the correction for the cell's size, mostly for the ions' polarisation beyond it. The motion and its forces are only those within the cell. By the forces that set off that motion, the phonons' mean energy is 42 meV, and so the Huang–Rhys factor is 35. That makes the band 0.59 eV wide at half its height in the cold, and 0.72 eV at 300 K. The two states' parabolas cross 0.28 eV up, which is the classical barrier to capture without light. Any error in HSE06's gap passes into these energies.", "At a charge of −1 at least one starting structure didn't settle, or rearranged the whole cell, and is left out. Where La has a partly filled d or f shell, its levels are less sure, since r²SCAN misplaces such a shell.", "At a charge of 0 the electron is loosely trapped. In our tests such ones came out up to 1.1 eV deeper than in HSE06, so that charge's energy and levels aren't settled.", "These numbers aren't settled, and are only for information. The charges that came out stable are +1, 0 and −1. With the Fermi level at the valence-band top, the formation energy came out at 2.17 eV at a charge of 0. A localised carrier's energy is from an orbital of the distorted cell without it, and moves with its band edge from r²SCAN to HSE06. Counted from the valence-band top, the runs put the level (+1/0) at 2.78 eV and the level (0/−1) at 3.17 eV.", "O₂ is taken as no richer than at 1000 K and 1 bar, and all else is at 0 K. With the Fermi level less than 0.61 eV above the valence-band top its energy is below zero, so it would form until it had pushed the Fermi level back.", "The remaining notes are on the crystal's structure and ground state.", "Without spin–orbit coupling, a wide gap in r²SCAN of an oxide of Bi is typically within about 10% of the measured edge of absorption."]}, "run_times": {"this_property": ["Our DFT code, r²SCAN single point, 6 runs: from 7 s (10 atoms, 4×4×4 k-mesh) to 77 s (60 atoms, 1 k-point, spin-polarised) on 4 vCPUs, summing to 3.1 min.", "Our DFT code, HSE06 single point with band energies (10 atoms, 4×4×4 k-mesh, bands at 1 k-point): 62 s on 16 vCPUs (AMD EPYC).", "Our DFT code, r²SCAN single point with band energies, 2 runs (10 atoms, 5×5×5 k-mesh): 13 s (bands at 4 k-points) and 15 s (bands at 16 k-points) on 4 vCPUs.", "Our DFT code, r²SCAN DFPT Γ-point phonons, permittivity and Born charges with their ground state (10 atoms, 105 k-points, further k-points of its own for the field's response): 30 s on 16 vCPUs (AMD EPYC).", "Our DFT code, r²SCAN DFPT Γ-point phonons with their ground state (10 atoms, 7×7×7 k-mesh): 33 s on 16 vCPUs (AMD EPYC).", "pydefect, finite-size charge corrections, 18 runs: 2 s each on 4 vCPUs, summing to 36 s.", "Its runs, timed or not, include those on the perfect crystal, and any on an element, but not those behind its hull of competing phases."]}}